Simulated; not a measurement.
{"formula": "CaCu2Ge2", "space_group": "I4/mmm", "property": "phonon-limited electrical resistivity", "method": {"name": "Harmonic phonons and their coupling to the electrons by linear response in r²SCAN, without spin–orbit coupling, and then the Boltzmann equation, whose result our own script scales to the converged plasma energy", "program": "dft", "known_error": "In our tests it gave 0.35 to 1.6 times the measured resistivities of 37 compounds, and typically 0.85 times."}, "notes": ["The mesh of phonons stands for a supercell 12 Å wide. The electrons' smearing of 0.4 eV, with which the phonons were calculated, can hide a weak charge-density wave. For the sums over the Fermi surface, the phonons and their coupling were interpolated onto a much denser mesh.", "The resistivity that is given without an axis is the inverse of the conductivity's mean over directions, the mean free path is a mean too, and the plasma energy a root mean square.", "In our tests on 20 superconductors, λ in r²SCAN was typically 1.5 times the value inferred from experiment."], "caution": "Some of these results are doubtful; see the notes after them.", "values": {"resistivity_300K_microohm_cm": 10, "resistivity_by_axis_300K_microohm_cm": {"a": 12, "c": 7.3}, "resistivity_rise_300K_percent_per_K": 0.36, "resistivity_77K_microohm_cm": 1.6, "resistivity_of_8nm_wire_along_best_of_three_axes_300K_microohm_cm": 17, "current_weighted_mean_free_path_300K_nm": 13, "drude_lifetime_300K_fs": 14, "electronic_thermal_conductivity_by_wiedemann_franz_300K_W_per_m_K": 74, "plasma_energy_eV": 6.0, "plasma_energy_by_axis_eV": {"a": 5.5, "c": 6.9}, "root_mean_square_fermi_speed_1e6_m_per_s": 0.9, "states_of_both_spins_at_fermi_level_per_eV_per_atom": 0.29, "electron_phonon_coupling_lambda": 0.31, "transport_electron_phonon_coupling": 0.31, "phonon_energy_below_which_half_of_the_transport_coupling_lies_meV": 16, "phonon_energy_below_which_half_of_the_resistivity_at_77K_lies_meV": 11}, "structure": {"cell": {"a": 4.114, "c": 10.178}, "sites": [["Ca", "2a", 0, 0, 0], ["Cu", "4d", 0, 0.5, 0.25], ["Ge", "4e", 0, 0, 0.3779]], "relaxed_in": "r²SCAN", "starting_structure": "a calculated one from the Materials Project"}, "ground_state": {"method": "r²SCAN", "program": "dft", "energy_above_hull_meV_per_atom": 0, "magnetic_order": "none"}, "notes_on_the_results": {"notes": ["In μΩ cm, the resistivity is 1207 times the transport coupling, λ_tr, over the square of the plasma energy in eV, times 0.96 for how fully 300 K excites the phonons, and times 0.99 for the rest: the current favours the states that scatter least, and the bands change within kT of the Fermi level. The rise with temperature and the value at 77 K are by Ziman's formula, which at 77 K lay 10 to 80% above the full Boltzmann equation in our tests.", "The wire is a square one along c, the best of three directions at right angles, whose walls scatter every electron diffusely. Wires in other directions may differ: in our two tests on cubic metals, they gave up to 7% more in NiAl, and about twice as much in ReO₃.", "The mean free path isn't scaled to the converged plasma energy, and its convergence with the mesh for the Fermi surface wasn't checked. With an eighth of the points on the mesh for the Fermi surface, the resistivity comes out within 1%, and the wire's differs by 1%. The full mesh's density of states is within 3% of the converged one. The phonons' own mesh wasn't refined. At q = (0.5, 0, 0.5) in the reciprocal axes of the cell that is given, where a distortion would double the primitive cell, the phonons are merely interpolated, so an instability there could be missed."]}, "run_times": {"this_property": ["r²SCAN single point, 2 runs (5 atoms): 5 s (128 k-points) and 10 s (1,125 k-points) on 4 vCPUs (AMD EPYC).", "r²SCAN relaxation (5 atoms, 512 k-points, 5 steps): 13 s on 4 vCPUs (AMD EPYC).", "r²SCAN relaxation (5 atoms, 1,125 k-points, 5 steps): 9 s on 16 vCPUs (AMD EPYC).", "r²SCAN DFPT electron–phonon coupling with its ground state, Boltzmann resistivity and Eliashberg equations (5 atoms, 432 k-points, 16-point q-mesh, 8,192-point fine k- and q-mesh): 33 min on 16 vCPUs (AMD EPYC).", "Together these used 8.9 vCPU-hours."]}}